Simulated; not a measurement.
{"formula": "Y2V2Ge2C", "space_group": "I4/mmm", "property": "orbital make-up of the electronic states", "method": {"name": "r²SCAN, with Löwdin's projections of the states", "program": "our DFT code", "known_error": "In our tests on 61 crystals, our DFT code and VASP agreed within 0.05 eV on a centre and 1 point on a share nine times in ten, but another choice of orbitals often changes a share by 10 to 60% of itself, and typically moves a centre by 0.1 eV, or by 0.3 for an early metal's d and 0.7 for a metal's p."}, "notes": ["Our DFT code projects the states on free atoms' orbitals, made orthogonal by Löwdin's method, and our own script averages over energy, so counts and shares are approximate.", "A shell's centre is the mean energy of the middle 80% of its filled states, over all its element's atoms, and its marks are the means around their 10% and 90% points. Its count includes its share of the bonds, so a formally empty shell has one too.", "Energies are from the Fermi level, and states are counted down to −17 eV. A shell may have gaps between its marks, so its centre is a mean and needn't be a level. Weight in a distant band can pull a mark far out, and the centre too.", "Densities of states are of both spins, and are converged to about 5%, except beside narrow peaks and in dips. Those at the Fermi level are averaged over about 0.1 eV, so beside a steep edge they take in its tail.", "The rest of the states lies in shells that aren't named, such as most elements' outer s, or in no orbital, as between the atoms. Most metals' empty p shells aren't projected on, so their neighbours' counts and shares take in part of that weight.", "The d shell of Y is wide enough to take in part of the neighbours' states, so its weight in the filled states and at the Fermi level can be too high.", "The remaining notes are on the crystal's structure and ground state.", "r²SCAN can give a metal moments that are too large, or that the real one lacks, and can choose the wrong order."], "caution": "The crystal's structure or ground state is in some doubt; see the notes after the results.", "values": {"filled_shells": {"Y 4d": {"electrons_per_atom": 2.1, "centre_eV": -2.6, "lower_mark_eV": null, "upper_mark_eV": -0.3}, "V 3d": {"electrons_per_atom": 3.8, "centre_eV": -2.25, "lower_mark_eV": -5.5, "upper_mark_eV": -0.5}, "Ge 4s": {"electrons_per_atom": 1.4, "centre_eV": -8.93, "lower_mark_eV": -9.4, "upper_mark_eV": -7.2}, "Ge 4p": {"electrons_per_atom": 3.2, "centre_eV": -2.68, "lower_mark_eV": -4.5, "upper_mark_eV": -1.4}, "C 2p": {"electrons_per_atom": 3.3, "centre_eV": -3.82, "lower_mark_eV": -5.3, "upper_mark_eV": -2.4}}, "states_at_the_fermi_level_per_eV_per_atom": 0.55, "mean_states_per_eV_per_atom_in_ranges_from_the_fermi_level": {"−1.5 to 0 eV": 0.47, "−0.3 to 0 eV": 0.49, "0 to 0.3 eV": 0.44, "0 to 1.5 eV": 0.75}, "shares_at_the_fermi_level_percent": {"Y 4d": 51, "V 3d": 34, "Ge 4p": 7, "C 2p": 2, "the rest": 6}, "states_at_the_fermi_level_per_eV_per_atom_of_its_element": {"Y 4d": 0.98, "V 3d": 0.65, "Ge 4s": 0.008, "Ge 4p": 0.14, "C 2p": 0.086}}, "structure": {"cell": {"a": 4.083, "c": 14.76}, "sites": [["Y", "4e", 0, 0, 0.1653], ["V", "4c", 0, 0.5, 0], ["Ge", "4e", 0, 0, 0.3774], ["C", "2a", 0, 0, 0]], "relaxed_in": "r²SCAN", "starting_structure": "a calculated one from the Alexandria database"}, "ground_state": {"method": "r²SCAN", "program": "our DFT code", "energy_above_hull_meV_per_atom": 7, "magnetic_order": "antiferromagnetic"}, "notes_on_the_results": {"notes": ["Part of Y 4d lies far down, among the s bands, which pull its lower mark down to −8.0 eV, so that isn't given as a value.", "Within 1.5 eV of the Fermi level the density of states, per eV and atom and averaged over about 0.1 eV, is highest (1.23) at +1.10 eV. Within 1.5 eV of the Fermi level it is lowest (0.25) at the lower end of that range.", "The remaining notes are on the crystal's structure and ground state.", "In its magnetic order, a distortion shifts atoms by up to 0.03 Å, which is averaged out in the structure that is given."]}, "run_times": {"this_property": ["Our DFT code, r²SCAN single point with density of states (28 atoms, 5×5×5 k-mesh, 9×9×9 k-mesh for the density of states, spin-polarised): 4.2 min on 16 vCPUs (AMD EPYC)."]}}